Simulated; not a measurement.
{"material": "Pm-3m ThRh₃(100) on P4₂/mnm IrO₂(110)", "family": "joints between two conductors", "design": {"substrate": "IrO2", "film": "ThRh3", "fit": 1}, "method": "One abrupt interface between two stoichiometric slabs in vacuum, at 0 K, with the film strained to the substrate. Indices are on the axes of each space group's standard setting. Each crystal was relaxed beforehand in r²SCAN+rVV10 in VASP. The learned potential PET-MAD ranked its faces and endings, and with D3 chose the arrangement, and but for magnetic metals and some other magnets set the film's thinning and inner displacements and each slab's far face, which DFT holds as they are. r²SCAN+rVV10 in our DFT code (PAW, 480 eV, dipole correction) relaxed up to 6 Å on each side of the interface, and the same atoms of each slab alone, for up to three pairs of endings. The values are those of the pair with the highest work of separation less the cost of its two cuts, which is the potential's less what the bare slabs gain in DFT.", "check_against_measurements": {"summary": "The works were compared with published values for 30 pairs. The 6 pairs of solid elements, whose values rest on estimated surface energies, were 0.27 J/m² off (root mean square), but the 24 of a metal on a carbide, nitride or boride, mostly measured as liquid drops and then raised by 28% (the median by which the solid metals' calculated surface energies exceed their liquids' measured surface tensions), were 1.3 J/m² too high on average, and their differences hardly beat predicting none (1.15 against 1.26 J/m²). The work functions of 41 faces, nearly all of elements, were 0.31 eV off, and 0.11 eV too low on average. Works between other compounds, and the distance, are unchecked. About a fifth of the library was added after this comparison: most of its magnets, ordered alloys and semimetals, every crystal of over 24 atoms, and those with Pr, Nd or a noble gas.", "properties": {"work of separation": {"bar": "missed, with an error in a change of 1.18 J/m², against a bar of 0.45 and 1.44 for predicting no change", "least_change_taken_as_resolved": "1.45 J/m²"}, "contact potential": {"bar": "missed, with an error in a change of 0.41 eV, against a bar of 0.30 and 0.82 for predicting no change", "least_change_taken_as_resolved": "0.45 eV"}}}, "warnings": ["Nothing tests how far the two crystals would react in time, or whether this interface could be grown. Other faces, endings or oxygen contents can give very different values."], "caution": "Some of these results are doubtful; see the notes after them.", "substrate": {"formula": "IrO2", "space_group": "P4_2/mnm", "lattice_lengths_A": [4.47, 4.47, 3.159], "face": "(110)", "cells_in_the_ending": 1, "outer_planes_before_relaxing": "O, Ir₂O₂ at 1.2 Å, O at 2.4 Å", "on_the_relaxed_bare_face": "each element's outermost atom lies at a depth of 0.0 Å for O and 1.2 Å for Ir", "bare_work_function_eV": 6.03}, "film": {"formula": "ThRh3", "space_group": "Pm-3m", "lattice_lengths_A": [4.095, 4.095, 4.095], "face": "(100)", "cells_in_the_ending": 1, "outer_planes_before_relaxing": "ThRh, Rh₂ at 2.0 Å", "on_the_relaxed_bare_face": "each element's outermost atom lies at a depth of 0.0 Å for Th and 0.2 Å for Rh", "note": "The lattice lengths are the unstrained crystal's, and the bare levels the strained film's.", "bare_work_function_eV": 3.45}, "fit": "5 cells of ThRh₃(100) on 4 of IrO₂(110), with [02-1] along [1-12], in 79.9 Å² and 156 atoms; the film is strained by −2.4% and −2.4% in the plane and +2.4% along its normal", "values": {"work_of_separation_J_per_m2": 3.75, "shortest_distance_across_A": 2.28, "contact_potential_eV": -2.58}, "standard_errors": {}, "definitions": {"work_of_separation_J_per_m2": "The energy to part the interface into two relaxed slabs, with the film still strained.", "shortest_distance_across_A": "The shortest distance between an atom of the substrate and one of the film.", "contact_potential_eV": "The film's work function less the substrate's, on the bare faces that join."}, "search": ["the learned potential PET-MAD, with D3's dispersion, relaxed 32 placings of 2 pairs of endings, and has a work of separation of 3.79 J/m² for this one", "IrO₂ ends, before relaxing and in one cell of its face, in O, Ir₂O₂ at 1.2 Å, O at 2.4 Å", "ThRh₃ ends, before relaxing and in one cell of its face, in ThRh, Rh₂ at 2.0 Å"], "other_endings": ["in the same DFT with ThRh₃ ending in Rh₂, ThRh at 2.0 Å, which ranks 1.01 J/m² behind: contact potential −1.20 eV and work of separation 2.71 J/m², with a bare work function of 4.83 eV for ThRh₃ and Rh–O nearest across (its joined cell's furthest atom, of Rh, moved 1.43 Å; less sure, for a rearranged joined cell and a rearranged bare slab)"], "bonding": "shortest distance across 2.28 Å (Rh–O, the film's atom first); contacts within 1.17 times their covalent radii and 0.7 Å of both atoms' shortest: Rh–O 2.5 per nm² at 2.28–2.31 Å, Th–O 15.0 per nm² at 2.32–2.86 Å, Rh–Ir 5.0 per nm² at 2.70–2.82 Å, Th–Ir 5.0 per nm² at 2.87–3.00 Å", "structure": {"cell_A": [[6.318, 6.322, 0.0], [-6.318, 6.322, 0.0], [0.0, 0.0, 38.4]], "symbols": "O Ir Ir O O O O Ir Ir O O O O Ir Ir O O O O Ir Ir O O O O Ir Ir O O O O Ir Ir O O O O Ir Ir O O O O Ir Ir O O O O Ir Ir O O O O Ir Ir O O O O Ir Ir O O O O Ir Ir O O O O Ir Ir O O O O Ir Ir O O O O Ir Ir O O O O Ir Ir O O O Rh Rh Th Rh Rh Rh Th Rh Rh Rh Th Rh Rh Rh Th Rh Rh Rh Th Rh Rh Rh Th Rh Rh Rh Th Rh Rh Rh Th Rh Rh Rh Th Rh Rh Rh Th Rh Rh Rh Th Rh Rh Rh Th Rh Rh Rh Th Rh Rh Rh Th Rh Rh Rh Th Rh", "substrate_atoms": 96, "positions_from_the_learned_potential_A": [[-3.16, 6.34, 7.26], [3.16, 3.18, 8.49], [-1.58, 6.34, 8.41], [-1.58, 8.3, 8.37], [-1.58, 10.7, 8.37], [-3.16, 6.33, 9.66], [-3.16, 9.46, 10.41], [-3.16, 6.32, 11.6], [-1.58, 9.48, 11.61], [4.74, 5.11, 11.6], [-1.58, 7.53, 11.61], [-3.16, 9.48, 12.83], [-3.16, 6.32, 13.57], [-3.16, 9.48, 14.76], [-1.59, 6.33, 14.81], [-1.58, 8.27, 14.78], [-1.57, 10.68, 14.78], [-3.17, 6.34, 16.05], [-3.16, 9.42, 16.7], [-3.14, 6.27, 18.2], [-1.58, 9.47, 17.9], [4.71, 5.13, 18.11], [-1.55, 7.49, 18.15], [-3.12, 9.48, 19.24], [-0.0, 0.02, 7.26], [-0.0, 3.18, 8.49], [-4.74, 6.34, 8.41], [1.58, 1.98, 8.37], [1.58, 4.38, 8.37], [-0.0, 0.01, 9.66], [-0.0, 3.14, 10.41], [0.0, 12.64, 11.6], [1.58, 3.16, 11.61], [1.58, 5.11, 11.6], [-4.74, 7.53, 11.61], [-0.0, 3.16, 12.83], [0.0, 0.0, 13.57], [-0.01, 3.16, 14.78], [-4.74, 6.32, 14.82], [1.57, 1.95, 14.79], [1.57, 4.37, 14.78], [0.01, 12.62, 16.05], [-0.0, 3.16, 16.75], [-0.02, 0.03, 18.2], [1.61, 3.16, 17.91], [1.62, 5.1, 18.03], [-4.72, 7.53, 18.24], [0.12, 3.29, 19.3], [-0.0, 6.34, 7.26], [-0.0, 9.5, 8.49], [1.58, 6.34, 8.41], [1.58, 8.3, 8.37], [1.58, 10.7, 8.37], [-0.0, 6.33, 9.66], [-0.0, 9.46, 10.41], [0.0, 6.32, 11.6], [1.58, 9.48, 11.61], [-4.74, 5.11, 11.6], [1.58, 7.53, 11.61], [-0.0, 9.48, 12.83], [-0.0, 6.32, 13.57], [0.0, 9.48, 14.77], [1.58, 6.32, 14.78], [1.59, 8.27, 14.78], [1.59, 10.69, 14.79], [-0.01, 6.38, 15.99], [-0.0, 9.5, 16.7], [0.01, 6.24, 18.03], [1.55, 9.48, 17.93], [-4.77, 5.1, 18.25], [1.53, 7.53, 18.14], [-0.07, 9.5, 19.27], [3.16, 6.34, 7.26], [-3.16, 3.18, 8.49], [4.74, 6.34, 8.41], [-1.58, 1.98, 8.37], [-1.58, 4.38, 8.37], [3.16, 6.33, 9.66], [3.16, 9.46, 10.41], [3.16, 6.32, 11.6], [-1.58, 3.16, 11.61], [-1.58, 5.11, 11.6], [4.74, 7.53, 11.61], [3.16, 9.48, 12.83], [3.16, 6.32, 13.57], [3.16, 9.48, 14.78], [4.75, 6.31, 14.8], [-1.58, 1.94, 14.79], [-1.58, 4.38, 14.8], [3.17, 6.25, 15.98], [3.16, 9.46, 16.75], [3.14, 6.39, 17.98], [-1.58, 3.16, 17.96], [-1.57, 5.08, 18.04], [4.73, 7.55, 18.05], [3.07, 9.36, 19.29], [-2.17, 7.35, 31.14], [-4.7, 6.1, 31.14], [-4.06, 8.0, 29.18], [-2.8, 5.47, 29.15], [-2.17, 7.36, 27.09], [-4.69, 6.1, 27.09], [-4.04, 8.04, 24.99], [-2.76, 5.46, 25.03], [-2.12, 7.21, 23.02], [-4.59, 6.19, 22.9], [-4.41, 8.12, 20.59], [-2.72, 5.75, 20.91], [1.62, 6.09, 31.14], [-0.91, 4.84, 31.14], [-0.27, 6.73, 29.18], [0.99, 4.2, 29.15], [1.62, 6.1, 27.09], [-0.9, 4.84, 27.09], [-0.23, 6.73, 25.03], [0.95, 4.18, 25.08], [1.46, 6.57, 22.54], [-0.81, 4.9, 22.8], [-0.76, 7.59, 20.47], [0.72, 5.24, 20.39], [-3.43, 3.56, 31.14], [0.36, 8.63, 31.14], [0.99, 10.53, 29.18], [2.25, 8.0, 29.15], [-3.43, 3.57, 27.09], [0.36, 8.63, 27.09], [1.03, 10.55, 25.04], [2.24, 7.98, 24.93], [-3.41, 3.63, 22.87], [0.29, 8.87, 22.81], [1.32, 10.72, 20.63], [2.3, 7.45, 20.27], [0.36, 2.3, 31.14], [4.15, 7.37, 31.14], [-1.54, 2.94, 29.18], [-0.27, 0.41, 29.15], [0.36, 2.3, 27.09], [4.15, 7.36, 27.09], [-1.58, 2.92, 25.01], [-0.29, 0.41, 25.11], [0.14, 2.09, 22.97], [3.93, 7.28, 22.66], [-1.55, 3.01, 20.87], [-0.31, 0.35, 20.88], [-0.91, 11.15, 31.14], [2.88, 3.57, 31.14], [3.52, 5.47, 29.18], [-1.54, 9.26, 29.15], [-0.91, 11.15, 27.09], [2.89, 3.57, 27.09], [3.46, 5.45, 24.91], [-1.5, 9.28, 25.04], [-0.72, 11.48, 22.98], [1.71, 4.05, 22.55], [3.83, 5.11, 20.42], [-2.28, 9.61, 22.46]], "relaxed_positions_A": [[-3.16, 6.34, 7.26], [3.16, 3.18, 8.49], [-1.58, 6.34, 8.41], [-1.58, 8.3, 8.37], [-1.58, 10.7, 8.37], [-3.16, 6.33, 9.66], [-3.16, 9.46, 10.41], [-3.16, 6.32, 11.6], [-1.58, 9.48, 11.61], [4.74, 5.11, 11.6], [-1.58, 7.53, 11.61], [-3.16, 9.48, 12.83], [-3.16, 6.32, 13.57], [-3.16, 9.49, 14.77], [-1.6, 6.33, 14.79], [-1.59, 8.28, 14.77], [-1.57, 10.7, 14.76], [-3.18, 6.36, 16.04], [-3.15, 9.47, 16.7], [-3.13, 6.31, 18.22], [-1.59, 9.51, 17.91], [4.69, 5.16, 18.17], [-1.55, 7.53, 18.17], [-3.16, 9.55, 19.21], [-0.0, 0.02, 7.26], [-0.0, 3.18, 8.49], [-4.74, 6.34, 8.41], [1.58, 1.98, 8.37], [1.58, 4.38, 8.37], [-0.0, 0.01, 9.66], [-0.0, 3.14, 10.41], [0.0, 12.64, 11.6], [1.58, 3.16, 11.61], [1.58, 5.11, 11.6], [-4.74, 7.53, 11.61], [0.0, 3.16, 12.83], [0.0, 0.0, 13.57], [-0.01, 3.17, 14.77], [-4.74, 6.33, 14.81], [1.57, 1.96, 14.78], [1.57, 4.38, 14.77], [0.01, 12.63, 16.03], [-0.0, 3.19, 16.71], [-0.03, 0.05, 18.22], [1.6, 3.21, 17.88], [1.61, 5.14, 17.86], [-4.72, 7.56, 18.21], [0.07, 3.3, 19.21], [-0.0, 6.34, 7.26], [-0.0, 9.5, 8.49], [1.58, 6.34, 8.41], [1.58, 8.3, 8.37], [1.58, 10.7, 8.37], [-0.0, 6.33, 9.66], [-0.0, 9.46, 10.41], [0.0, 6.32, 11.6], [1.58, 9.48, 11.61], [-4.74, 5.11, 11.6], [1.58, 7.53, 11.61], [0.0, 9.48, 12.83], [0.0, 6.32, 13.57], [-0.0, 9.49, 14.77], [1.58, 6.33, 14.78], [1.58, 8.28, 14.77], [1.58, 10.7, 14.78], [-0.03, 6.4, 15.97], [-0.02, 9.53, 16.7], [0.02, 6.26, 18.0], [1.55, 9.48, 17.89], [-4.76, 5.12, 18.23], [1.53, 7.54, 17.82], [-0.04, 9.51, 19.23], [3.16, 6.34, 7.26], [-3.16, 3.18, 8.49], [4.74, 6.34, 8.41], [-1.58, 1.98, 8.37], [-1.58, 4.38, 8.37], [3.16, 6.33, 9.66], [3.16, 9.46, 10.41], [3.16, 6.32, 11.6], [-1.58, 3.16, 11.61], [-1.58, 5.11, 11.6], [4.74, 7.53, 11.61], [3.16, 9.48, 12.83], [3.16, 6.32, 13.57], [3.16, 9.49, 14.77], [4.76, 6.32, 14.79], [-1.58, 1.95, 14.79], [-1.59, 4.38, 14.79], [3.19, 6.26, 15.98], [3.15, 9.48, 16.72], [3.11, 6.43, 18.01], [-1.58, 3.18, 17.92], [-1.57, 5.11, 18.03], [4.73, 7.58, 18.03], [3.1, 9.4, 19.23], [-2.14, 7.26, 31.19], [-4.67, 6.01, 31.19], [-4.04, 7.91, 29.24], [-2.77, 5.38, 29.21], [-2.14, 7.27, 27.14], [-4.67, 6.01, 27.14], [-4.0, 7.94, 25.01], [-2.72, 5.38, 25.09], [-2.07, 7.14, 23.05], [-4.51, 6.08, 22.93], [-4.29, 8.06, 20.6], [-2.53, 5.68, 20.9], [1.65, 6.0, 31.19], [-0.88, 4.75, 31.19], [-0.25, 6.64, 29.24], [1.02, 4.11, 29.21], [1.65, 6.01, 27.14], [-0.88, 4.75, 27.14], [-0.19, 6.65, 25.07], [0.96, 4.07, 25.14], [1.57, 6.48, 22.61], [-0.78, 4.81, 22.93], [-0.59, 7.61, 20.52], [0.49, 5.17, 20.51], [-3.41, 3.47, 31.19], [0.38, 8.54, 31.19], [1.02, 10.44, 29.24], [2.28, 7.91, 29.21], [-3.41, 3.48, 27.14], [0.39, 8.54, 27.14], [1.06, 10.48, 25.07], [2.26, 7.88, 25.02], [-3.39, 3.52, 22.91], [0.33, 8.78, 22.92], [1.41, 10.7, 20.63], [2.47, 7.6, 20.48], [0.38, 2.21, 31.19], [4.18, 7.27, 31.19], [-1.51, 2.85, 29.24], [-0.25, 0.32, 29.21], [0.38, 2.21, 27.14], [4.18, 7.27, 27.14], [-1.57, 2.82, 25.04], [-0.27, 0.32, 25.17], [0.25, 2.01, 23.06], [4.05, 7.24, 22.82], [-1.48, 2.91, 20.89], [-0.22, 0.34, 20.9], [-0.88, 11.06, 31.19], [2.91, 3.48, 31.19], [3.55, 5.38, 29.24], [-1.51, 9.17, 29.21], [-0.88, 11.06, 27.14], [2.91, 3.48, 27.14], [3.48, 5.33, 24.9], [-1.47, 9.18, 25.11], [-0.65, 11.39, 22.98], [1.74, 3.99, 22.58], [3.77, 5.15, 20.5], [-2.22, 9.53, 22.48]], "largest_force_eV_per_A": 0.053}, "notes_on_the_results": {"warnings": ["The joined cell has rearranged, moving an atom of Rh in ThRh₃ by 1.8 Å, and another search could end elsewhere."]}, "run_times": ["structure search with the learned potential PET-MAD and D3 (156 atoms): 579 s on 16 vCPUs (AMD EPYC).", "r²SCAN+rVV10 relaxation of a slab in our DFT code, 5 runs (60 to 156 atoms): 53 to 888 s each on 16 vCPUs (Intel Xeon).", "r²SCAN+rVV10 single point of a slab in our DFT code, 2 runs (156 atoms): 222 to 227 s each on 60 vCPUs (Intel Xeon).", "r²SCAN+rVV10 single point of a slab in our DFT code, 3 runs (60 to 96 atoms): 33 to 124 s each on 16 vCPUs (AMD EPYC, Intel Xeon)."]}